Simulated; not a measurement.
{"formula": "La3RuSi2", "space_group": "Pnma", "property": "Mössbauer parameters", "of": {"nucleus": "99Ru"}, "method": {"name": "r²SCAN", "program": "dft", "known_error": "In our tests its isomer shifts missed 11 measured ones by 0.06 mm/s on average, of a range of 1.9."}, "notes": ["The parameters are for atoms at rest. Velocities are for the γ ray of 89.4 keV. The coupling is eQVzz, for the excited level's tabulated quadrupole moment Q of +231 mb (Stone, IAEA, INDC(NDS)-0833, 2021).", "The isomer shift is against Ru metal, from the density at the nucleus by a straight line that is fitted to the measured shifts of 11 sites. Four of those are complex ions, which we calculated in salts of our own choice. We haven't compared this nucleus's calculated couplings with measured ones."], "structure": {"cell": {"a": 12.241, "b": 4.417, "c": 11.545}, "sites": [["La", "4c", 0.0637, 0.25, 0.1168], ["La", "4c", 0.2138, 0.25, 0.7902], ["La", "4c", 0.3824, 0.25, 0.0502], ["Ru", "4c", 0.1229, 0.25, 0.3434], ["Si", "4c", 0.2909, 0.25, 0.4788], ["Si", "4c", 0.4716, 0.25, 0.8102]], "relaxed_in": "r²SCAN", "starting_structure": "a calculated one from the Alexandria database"}, "values": {"sites": {"Ru": {"isomer_shift_mm_per_s": -0.12, "quadrupole_coupling_mm_per_s": 1.31, "Vzz_1e21_V_per_m2": 16.9, "asymmetry": 0.42, "Vzz_axis": "at 89° to its shortest bond (to Si)"}}}, "ground_state": {"method": "r²SCAN", "program": "dft", "energy_above_hull_meV_per_atom": 44, "magnetic_order": "none"}, "notes_on_the_results": {"notes": ["By Löwdin's projections, Ru's d orbitals hold 7.45 electrons, and dxy + dx²−y² − (dxz + dyz)/2 − dz² is −0.12, with z along the axis of Vzz. These counts move charge from anions to cations, so they compare only between sites with like neighbours, and to about 0.03 electron. A positive imbalance makes Vzz more positive, but uneven p orbitals, which aren't counted, often outweigh it."]}, "run_times": {"this_property": ["r²SCAN single point with electric field gradients, 2 runs (24 atoms): 23 s (144 k-points) and 43 s (320 k-points) on 16 vCPUs (AMD EPYC).", "r²SCAN single point (24 atoms, 144 k-points): 39 s on 16 vCPUs (AMD EPYC).", "Together these used 28 vCPU-minutes."]}}